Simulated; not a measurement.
{"material": "amorphous SiO₂/largely crystalline HfO₂ with an oxide layer of 75% Rb and 25% U", "family": "dipole layers between amorphous silica and largely crystalline hafnia", "design": {"dopant": "Rb", "codopant": "U", "share": 25}, "added_cations_1e14_per_cm2": {"Rb": 5.44, "U": 1.81}, "method": "Learned potentials made this structure. NEP89 quenched the two films, and PET-MAD relaxed them, and then, with every mass set to 25 u, melted the middle of the stack at 5000 K, held it at 3200 K for 4.5 ps, cooled it to 1400 K in 9 ps and then to 100 K, and relaxed it. r²SCAN at 500 eV (PAW, Γ point, dipole correction) then relaxed it for up to 12 steps, towards 0.12 eV/Å. Atoms tagged 0 stayed where the potentials put them, and those tagged 2 moved as one body. The undoped stacks' and crystalline oxides' values were calculated beforehand in the DFT code, with the same PAW files. A threshold shift is the vacuum step of a blank, which is the same stack with a layer of HfO₂, less this stack's.", "check_against_measurements": "This method missed its check: for six elements, differences between mean shifts were 0.32 V off, where 0.25 was allowed and predicting no change gives 0.44. That supports a large change's direction, and not its size. The other quantities are unchecked. No measured shift was compared for Rb. No measured shift was compared for U.", "limits": "There is no silicon channel, gate metal or fixed charge, and the layer was put at the interface by hand. The potentials have no explicit long-range electrostatics. PET-MAD's energies favour large dipoles more than r²SCAN's do, so it probably exaggerates differences between layers. The slab's free faces can set its gap. The melt's height is fixed by an assumed volume for each oxide, which the added thickness mostly repeats.", "note": "This is one small glass. Its step scatters from glass to glass by 0.6 to 1.2 V, depending on the layer, so only the mean of many is a prediction. A state's shares are as the DFT code divides it among the atoms, and another division would give other shares.", "zero_of_the_shifts": "The blank only adds HfO₂ to HfO₂, which should shift nothing, yet its vacuum step lies 0.26 ± 0.05 V from that of the stack with no layer, for an unknown cause. So the zero of these shifts is unsure by about that much, and those from the blank were mostly more negative than the measured ones.", "threshold_shift_of_all_cells_V": {"mean": -1.321, "standard_error": 0.109, "cells": 113, "mean_from_the_stack_with_no_layer": -1.048}, "left_out_of_the_mean_because": "the gap was under 0.2 eV", "r2SCAN": {"vacuum_step_hafnia_less_silica_eV": -1.462, "slab_gap_eV": 0.062, "highest_filled_state_shares": {"Si": 0.0, "O": 0.14, "Hf": 0.03, "Rb": 0.0, "U": 0.83}, "lowest_empty_state_shares": {"Si": 0.0, "O": 0.1, "Hf": 0.01, "Rb": 0.0, "U": 0.89}, "threshold_shift_V": -0.37, "largest_force_left_eV_per_angstrom": 0.096, "dopants": {"Rb": {"effective_coordination_number": 6.18, "oxygen_bond_angstrom": 2.966, "share_of_its_oxygens_on_Si": 0.68, "share_of_its_oxygens_on_Hf": 0.29}, "U": {"effective_coordination_number": 4.5, "oxygen_bond_angstrom": 2.106, "share_of_its_oxygens_on_Si": 0.09, "share_of_its_oxygens_on_Hf": 0.64}}, "Si_O_Si_bridges": 44, "oxygens_on_one_Si": 8, "O_O_bonds": 1}, "structure_from_the_learned_potentials": {"cell_angstrom": [10.5, 10.5, 30.0], "elements": "Si O O O O Si O Si O O O O O O O O Si O O O O Si Si O Si Si Si Si O O O O O O O O O Si O O O Si Si O O O Si O Si Si Si Si O O Si O O O O O O O Si Si O O Si Si O Si O O Hf O O O Hf O O Hf O Hf Hf Hf O O O Hf Hf Hf O O O O O O O O O O O Hf O Hf Hf O O O Hf Hf O Hf O Hf O O O O O Hf Hf O O O O O Hf O O O O Hf Hf O Hf O O O O O O O Hf Hf O O Rb O Rb O Rb O Rb O U Rb O Rb O U O", "tags": "11111001100110100000000001110111011111111100100110011011011010110000000121211111112121121212121212212222112111111121222221222111221221112222122211111111111111111", "positions_angstrom": [[1.352, 10.423, 11.816], [3.384, 3.736, 14.443], [3.459, 8.168, 18.904], [2.338, 9.473, 12.555], [4.265, 0.15, 10.618], [8.188, 0.898, 6.974], [1.486, 5.811, 5.325], [4.934, 0.739, 12.001], [0.565, 5.738, 12.421], [5.612, 6.841, 7.321], [10.018, 4.666, 8.584], [6.888, 3.941, 11.874], [6.727, 0.398, 15.057], [2.063, 1.444, 7.945], [8.721, 9.117, 10.552], [3.98, 1.221, 5.996], [5.26, 0.381, 6.567], [0.76, 6.857, 7.64], [5.217, 0.581, 8.167], [10.128, 4.132, 6.078], [8.543, 2.496, 7.3], [6.962, 6.324, 8.12], [1.515, 7.2, 6.234], [6.756, 0.891, 6.162], [4.861, 9.972, 9.276], [1.268, 4.783, 11.317], [9.591, 2.653, 10.446], [6.491, 9.669, 13.994], [9.312, 0.175, 5.999], [1.607, 2.14, 13.279], [8.642, 5.774, 11.26], [7.561, 2.54, 14.017], [3.102, 7.544, 6.448], [10.3, 10.206, 12.296], [4.112, 1.99, 12.559], [1.531, 1.582, 11.908], [6.236, 9.321, 9.852], [7.739, 1.631, 15.394], [1.496, 10.358, 10.162], [10.245, 1.623, 9.387], [6.631, 5.525, 9.545], [7.433, 2.455, 12.382], [1.259, 4.335, 6.038], [4.125, 8.691, 8.582], [1.571, 5.665, 9.95], [7.865, 5.227, 7.254], [2.407, 1.551, 6.314], [9.549, 7.776, 12.709], [9.455, 6.151, 12.654], [0.943, 5.465, 8.461], [9.067, 4.085, 7.333], [7.741, 9.157, 9.284], [6.428, 1.349, 11.772], [0.387, 9.993, 7.864], [9.072, 9.199, 12.129], [5.176, 10.034, 13.083], [1.448, 0.438, 5.618], [7.811, 9.644, 13.047], [9.274, 1.206, 15.729], [7.754, 7.709, 8.553], [0.23, 3.651, 10.935], [8.077, 10.421, 8.319], [7.599, 4.726, 10.607], [3.006, 3.069, 13.081], [0.643, 8.482, 5.681], [5.111, 9.277, 6.242], [0.287, 9.986, 6.241], [4.492, 8.036, 7.126], [2.027, 2.975, 5.581], [0.948, 0.635, 8.865], [1.867, 4.512, 7.541], [8.897, 2.069, 11.799], [8.364, 9.71, 23.137], [5.831, 9.676, 20.765], [4.483, 9.704, 24.623], [3.449, 4.302, 18.836], [9.968, 0.982, 20.595], [6.279, 1.235, 19.402], [6.937, 9.509, 17.343], [4.619, 4.588, 20.517], [8.547, 7.963, 19.08], [4.662, 7.941, 20.57], [0.529, 0.949, 24.234], [1.979, 9.634, 19.222], [7.249, 0.962, 22.854], [8.893, 6.163, 20.916], [0.6, 9.704, 20.763], [5.78, 0.956, 24.247], [7.335, 6.171, 19.227], [3.121, 6.194, 23.143], [3.322, 9.673, 21.0], [1.674, 9.696, 24.661], [5.948, 6.194, 20.74], [4.483, 6.198, 24.624], [3.378, 6.207, 20.871], [1.676, 6.194, 24.661], [1.262, 2.556, 17.357], [6.928, 6.21, 24.675], [1.678, 2.695, 24.66], [1.066, 9.804, 17.332], [4.533, 4.454, 22.659], [0.531, 7.947, 24.238], [4.529, 0.952, 22.662], [0.53, 4.447, 24.237], [2.031, 2.774, 19.257], [3.327, 0.911, 19.008], [4.486, 2.706, 24.616], [8.667, 4.477, 18.857], [0.05, 0.982, 17.294], [9.899, 8.064, 20.542], [8.907, 0.977, 18.706], [4.601, 0.818, 20.531], [0.663, 2.716, 20.832], [9.875, 4.321, 20.508], [9.776, 0.961, 22.65], [3.644, 2.723, 20.932], [9.78, 7.955, 22.654], [4.533, 7.946, 22.665], [9.733, 9.71, 24.608], [5.78, 4.456, 24.249], [8.366, 6.21, 23.143], [3.915, 6.516, 16.947], [7.251, 7.958, 22.857], [6.929, 2.708, 24.669], [6.926, 9.708, 24.666], [8.602, 9.794, 20.943], [7.496, 2.719, 18.718], [6.18, 4.133, 19.293], [2.002, 0.947, 22.846], [9.735, 6.205, 24.616], [0.992, 4.727, 19.376], [8.364, 2.711, 23.138], [3.119, 9.698, 23.144], [8.565, 2.67, 20.836], [7.254, 9.713, 19.285], [1.187, 6.268, 16.867], [9.778, 4.458, 22.653], [2.007, 7.945, 22.853], [7.251, 4.463, 22.858], [2.003, 4.446, 22.848], [0.904, 0.977, 19.202], [9.737, 2.706, 24.61], [5.782, 7.954, 24.252], [3.119, 2.698, 23.139], [2.66, 4.198, 11.893], [6.062, 7.952, 19.09], [9.12, 7.712, 15.895], [0.974, 7.644, 19.376], [6.107, 5.031, 14.563], [8.872, 5.578, 13.988], [3.551, 7.493, 11.24], [4.257, 9.362, 16.504], [2.137, 8.357, 14.912], [8.304, 3.478, 9.814], [2.348, 6.205, 18.327], [0.404, 4.039, 15.055], [6.808, 6.47, 17.239], [4.2, 1.738, 16.256], [6.249, 8.281, 14.783], [5.488, 8.035, 16.893], [7.231, 2.477, 16.722]]}, "structure_after_r2SCAN": {"cell_angstrom": [10.5, 10.5, 30.0], "elements": "Si O O O O Si O Si O O O O O O O O Si O O O O Si Si O Si Si Si Si O O O O O O O O O Si O O O Si Si O O O Si O Si Si Si Si O O Si O O O O O O O Si Si O O Si Si O Si O O Hf O O O Hf O O Hf O Hf Hf Hf O O O Hf Hf Hf O O O O O O O O O O O Hf O Hf Hf O O O Hf Hf O Hf O Hf O O O O O Hf Hf O O O O O Hf O O O O Hf Hf O Hf O O O O O O O Hf Hf O O Rb O Rb O Rb O Rb O U Rb O Rb O U O", "tags": "11111001100110100000000001110111011111111100100110011011011010110000000121211111112121121212121212212222112111111121222221222111221221112222122211111111111111111", "positions_angstrom": [[1.32, 10.348, 11.789], [3.327, 3.676, 14.426], [3.077, 8.022, 18.577], [2.294, 9.366, 12.492], [4.179, 0.186, 10.536], [8.188, 0.898, 6.974], [1.486, 5.811, 5.325], [4.895, 0.723, 11.906], [0.531, 5.688, 12.409], [5.612, 6.841, 7.321], [10.018, 4.666, 8.584], [6.826, 3.93, 11.776], [6.453, 0.294, 14.862], [2.063, 1.444, 7.945], [8.728, 9.114, 10.535], [3.98, 1.221, 5.996], [5.26, 0.381, 6.567], [0.76, 6.857, 7.64], [5.217, 0.581, 8.167], [10.128, 4.132, 6.078], [8.543, 2.496, 7.3], [6.962, 6.324, 8.12], [1.515, 7.2, 6.234], [6.756, 0.891, 6.162], [4.861, 9.972, 9.276], [1.261, 4.756, 11.304], [9.574, 2.642, 10.423], [6.347, 9.517, 13.848], [9.312, 0.175, 5.999], [1.606, 2.07, 13.212], [8.644, 5.762, 11.168], [7.352, 2.489, 13.897], [3.102, 7.544, 6.448], [10.269, 10.182, 12.307], [4.116, 1.962, 12.546], [1.552, 1.504, 11.858], [6.231, 9.328, 9.863], [7.437, 1.521, 15.23], [1.453, 10.316, 10.14], [10.237, 1.621, 9.362], [6.605, 5.522, 9.519], [7.34, 2.436, 12.274], [1.259, 4.335, 6.038], [4.125, 8.691, 8.582], [1.568, 5.646, 9.948], [7.865, 5.227, 7.254], [2.407, 1.551, 6.314], [9.552, 7.734, 12.661], [9.418, 6.113, 12.589], [0.943, 5.465, 8.461], [9.067, 4.085, 7.333], [7.737, 9.159, 9.284], [6.377, 1.328, 11.607], [0.387, 9.993, 7.864], [9.047, 9.164, 12.122], [5.126, 9.913, 12.831], [1.448, 0.438, 5.618], [7.751, 9.546, 13.005], [8.962, 1.073, 15.515], [7.754, 7.709, 8.553], [0.228, 3.612, 10.93], [8.077, 10.421, 8.319], [7.585, 4.713, 10.554], [2.987, 3.028, 13.055], [0.643, 8.482, 5.681], [5.111, 9.277, 6.242], [0.287, 9.986, 6.241], [4.492, 8.036, 7.126], [2.027, 2.975, 5.581], [0.948, 0.635, 8.865], [1.867, 4.512, 7.541], [8.838, 2.068, 11.756], [7.904, 9.516, 22.868], [5.343, 9.48, 20.512], [4.023, 9.509, 24.354], [3.035, 4.062, 18.569], [9.535, 0.777, 20.33], [5.854, 1.065, 19.217], [6.342, 9.433, 17.14], [4.151, 4.4, 20.23], [8.137, 7.804, 18.778], [4.208, 7.727, 20.281], [0.069, 0.754, 23.965], [1.548, 9.416, 18.972], [6.789, 0.767, 22.585], [8.456, 5.982, 20.67], [0.134, 9.509, 20.51], [5.321, 0.762, 23.978], [6.854, 5.973, 18.924], [2.661, 6.0, 22.874], [2.844, 9.475, 20.747], [1.214, 9.502, 24.392], [5.462, 5.994, 20.482], [4.023, 6.003, 24.356], [2.905, 6.017, 20.656], [1.216, 5.999, 24.393], [0.89, 2.337, 17.113], [6.468, 6.015, 24.406], [1.218, 2.5, 24.392], [0.618, 9.578, 17.098], [4.073, 4.259, 22.391], [0.071, 7.752, 23.969], [4.069, 0.757, 22.393], [0.07, 4.252, 23.968], [1.598, 2.609, 19.009], [2.927, 0.682, 18.721], [4.026, 2.511, 24.348], [8.256, 4.274, 18.598], [-0.322, 0.78, 17.08], [9.45, 7.865, 20.254], [8.511, 0.803, 18.46], [4.148, 0.626, 20.255], [0.192, 2.518, 20.58], [9.442, 4.144, 20.232], [9.316, 0.766, 22.381], [3.159, 2.518, 20.693], [9.321, 7.76, 22.386], [4.074, 7.751, 22.396], [9.274, 9.515, 24.339], [5.32, 4.262, 23.98], [7.906, 6.015, 22.874], [3.5, 6.452, 16.426], [6.791, 7.763, 22.588], [6.469, 2.513, 24.4], [6.466, 9.513, 24.398], [8.144, 9.597, 20.704], [7.081, 2.531, 18.539], [5.763, 3.937, 19.084], [1.542, 0.752, 22.577], [9.275, 6.01, 24.347], [0.554, 4.496, 19.111], [7.904, 2.516, 22.87], [2.659, 9.503, 22.875], [8.11, 2.485, 20.592], [6.779, 9.508, 19.032], [0.699, 6.061, 16.54], [9.318, 4.264, 22.385], [1.547, 7.75, 22.584], [6.791, 4.268, 22.59], [1.543, 4.251, 22.579], [0.518, 0.775, 18.984], [9.277, 2.512, 24.341], [5.322, 7.759, 23.983], [2.659, 2.503, 22.87], [2.653, 4.154, 11.862], [5.668, 7.755, 18.881], [8.734, 7.492, 15.874], [0.554, 7.466, 19.141], [5.924, 4.912, 14.573], [8.756, 5.506, 13.864], [3.843, 7.485, 11.49], [3.747, 9.207, 16.065], [1.584, 8.076, 14.693], [8.304, 3.472, 9.761], [1.888, 6.015, 17.988], [0.137, 3.835, 14.885], [6.371, 6.222, 17.033], [3.894, 1.457, 16.078], [6.046, 8.116, 14.554], [4.934, 7.874, 16.631], [6.878, 2.339, 16.531]]}, "run_times": ["melt and quench of 2 cells with the learned potential PET-MAD, 64 runs (161 atoms): 2,244 to 7,553 s each on 4 vCPUs (AMD EPYC, Intel Xeon).", "r²SCAN relaxation, 122 runs (161 atoms): 326 to 2,683 s each on 16 vCPUs (AMD EPYC, Intel Xeon).", "HSE06 single point, 2 runs (161 atoms): 611 to 837 s each on 16 vCPUs (AMD EPYC)."]}